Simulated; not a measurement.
{"formula": "Rb2NiWS4", "space_group": "Fddd", "property": "relaxed structure and formation energy", "method": {"name": "r²SCAN+rVV10", "program": "dft"}, "notes": ["A learned potential took the relaxation's first steps, and DFT finished it. No distortion of lower symmetry was looked for, except any that an order of spins or orbitals brings, so the crystal may be unstable against one.", "The values with spin–orbit coupling rest on a further run, with no atom moved. All the others leave it out.", "The hull is built from a list of measured and predicted phases of these elements, in the same method. Most of those were relaxed by a learned potential and then loosely by DFT, which in a few left the potential's cell as it was.", "In our tests the cohesive energies of 22 transition metals missed by 0.4 eV per atom on average, and a compound carries its elements' errors in proportion.", "Our list of phases has no other structure of this formula, so none was compared."], "caution": "Some of these results are doubtful; see the notes after them.", "values": {"formation_energy_eV_per_atom": -1.048, "energy_above_hull_meV_per_atom": 0, "cohesive_energy_eV_per_atom": 4.46, "band_gap_eV": 0.84, "gap_is_direct": false, "least_direct_gap_eV": 1.05, "density_g_per_cm3": 4.34, "volume_Å3_per_atom": 25.91, "magnetic_order": "none", "formation_energy_with_spin_orbit_eV_per_atom": -1.041, "band_gap_with_spin_orbit_eV": 0.84, "least_direct_gap_with_spin_orbit_eV": 1.04, "dimensions_of_bonding": 3, "is_polar": false, "nearest_neighbours_Å": {"W–S": 2.23, "Ni–S": 2.24, "Rb–S": 3.39}, "neighbours": {"Rb": "8 S (4 at 3.39, 2 at 3.42 and 2 at 3.60 Å)", "Ni": "4 S at 2.24 Å and 2 W at 2.66 Å [NiS₄ tetrahedron]", "W": "4 S at 2.23 Å and 2 Ni at 2.66 Å [WS₄ tetrahedron]", "S": "1 W at 2.23 Å, 1 Ni at 2.24 Å (W–S–Ni 73°) and 4 Rb (2 at 3.39, 1 at 3.42 and 1 at 3.60 Å)"}, "shortest_distances_of_other_pairs_Å": {"Rb–Ni": 3.98, "Rb–W": 3.98}, "lowest_mixture_of_other_formulas": [{"formula": "Rb2WS4", "space_group": "Pnma", "share_of_atoms": 0.75, "formation_energy_eV_per_atom": -1.167, "structure_is_from": "the Materials Project"}, {"formula": "Rb2Ni3S4", "space_group": "Fmmm", "share_of_atoms": 0.161, "formation_energy_eV_per_atom": -0.879, "structure_is_from": "the Materials Project"}, {"formula": "WNi4", "space_group": "I4/m", "share_of_atoms": 0.089, "formation_energy_eV_per_atom": -0.065, "structure_is_from": "the Materials Project"}], "energy_above_that_mixture_meV_per_atom": -26}, "structure": {"origin_choice": 2, "cell": {"a": 5.319, "b": 13.351, "c": 23.355}, "sites": [["Rb", "16g", 0.125, 0.125, 0.3016], ["Ni", "8a", 0.125, 0.125, 0.125], ["W", "8b", 0.125, 0.125, 0.625], ["S", "32h", 0.1246, 0.2784, 0.8214]], "relaxed_in": "r²SCAN+rVV10", "before_relaxation": {"source": "a calculated one from the Alexandria database", "space_group": "Fddd", "origin_choice": 2, "cell": {"a": 5.382, "b": 13.767, "c": 24.106}, "sites": [["Rb", "16g", 0.125, 0.125, 0.3014], ["Ni", "8a", 0.125, 0.125, 0.125], ["W", "8b", 0.125, 0.125, 0.625], ["S", "32h", 0.1237, 0.2808, 0.8226]]}}, "notes_on_the_results": {"notes": ["Through its 4 S, Ni shares edges with 2 W. Through its 4 S, W shares edges with 2 Ni. That count leaves out Rb.", "The formation energy is relative to bcc Rb, ferromagnetic fcc Ni, bcc W and orthorhombic S₈.", "No lower state came from starting with parallel spins.", "The band gap is indirect, from a point near k = (0.6, 0, 0) to Γ. The least direct gap lies at Γ. Here k is in the reciprocal axes of the conventional cell.", "At its size, the gap in r²SCAN+rVV10 is typically 20 to 40% too narrow, by our tests, and can be under half the real one."], "on_the_method": {"known_error": "On compounds with a large volume per atom in our tests, it missed measured formation enthalpies by 0.06 eV per atom and volumes by 1.7% on average. Its competing phases and elements may have used any of our builds. Put on one zero, their energies agreed within 0.13 meV per atom in nine of ten, but about one magnetic run in fifty ended in another state."}}, "run_times": {"relaxation_and_ground_state": ["The learned potential PET-OMat, first guess at the structure, which DFT may not use (16 atoms): 12 s on 4 vCPUs (AMD EPYC).", "r²SCAN+rVV10 single point, 3 runs (16 atoms): from 8 s (45 k-points, light settings) to 19 s (45 k-points) on 4 vCPUs, summing to 43 s.", "r²SCAN+rVV10 single point, 3 runs (16 atoms): from 7 s (45 k-points, spin-polarised, light settings) to 9 s (160 k-points) on 16 vCPUs (AMD EPYC), summing to 23 s.", "r²SCAN+rVV10 relaxation (16 atoms, 48 k-points, 6 steps): 10 s on 16 vCPUs (AMD EPYC).", "r²SCAN+rVV10 single point with band energies, 2 runs (16 atoms, 81 k-points): 7 s (bands at 10 k-points) and 12 s (bands at 74 k-points) on 16 vCPUs (AMD EPYC).", "r²SCAN+rVV10+SOC single point with band energies (16 atoms, 45 k-points, bands at 12 k-points): 13 s on 16 vCPUs (AMD EPYC).", "Together these used 21 vCPU-minutes."]}}